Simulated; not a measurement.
{"formula": "TiNbSbO6", "space_group": "P-1", "property": "infrared spectrum", "method": {"name": "r²SCAN, from the harmonic vibrations at Γ and the Born charges", "program": "dft", "known_error": "In our tests of r²SCAN on 200 measured infrared and Raman lines of 41 crystals, half of the frequencies were within 1.6% and nine in ten within 7%, soft ones worst, but no intensity was compared with a measurement."}, "notes": ["By symmetry, the optical modes are 27Ag, seen in Raman spectra alone; and 24Au, seen in infrared spectra alone.", "Only a few kinds of bond are examined in naming a mode's motion, so it may also stretch others.", "The lines are at their harmonic, transverse frequencies. Stability away from Γ wasn't calculated. Intensities are areas, averaged over directions and for a mole of the formula as it's written. A relative one has the largest as 100, and is null where symmetry forbids the line. Only the main shares of the kinetic energy are given.", "The values leave out spin–orbit coupling.", "The remaining notes are on the crystal's structure and ground state.", "The gap in r²SCAN is typically 20 to 30% too narrow, by our tests."], "caution": "Some of these results are doubtful; see the notes after them.", "values": {"infrared_active_lines": 24, "strongest_line_cm-1": 257, "its_intensity_km_per_mol": 2024, "total_intensity_km_per_mol": 16721, "highest_polar_longitudinal_frequency_cm-1": 896, "lines": [{"frequency_cm-1": 73, "symmetry": "Au", "relative_intensity": 8, "raman_active": false, "kinetic_energy": "Sb 58%, O 19%, Nb 16%"}, {"frequency_cm-1": 90, "symmetry": "Ag", "relative_intensity": null, "raman_active": true, "kinetic_energy": "Sb 94%"}, {"frequency_cm-1": 114, "symmetry": "Ag", "relative_intensity": null, "raman_active": true, "kinetic_energy": "O 47%, Nb 35%"}, {"frequency_cm-1": 132, "symmetry": "Ag", "relative_intensity": null, "raman_active": true, "kinetic_energy": "Sb 36%, Nb 24%, Ti 23%"}, {"frequency_cm-1": 134, "symmetry": "Au", "relative_intensity": 6, "raman_active": false, "kinetic_energy": "Sb 51%, Nb 23%, O 17%"}, {"frequency_cm-1": 150, "symmetry": "Au", "relative_intensity": 75, "raman_active": false, "kinetic_energy": "O 52%, Sb 41%"}, {"frequency_cm-1": 152, "symmetry": "Ag", "relative_intensity": null, "raman_active": true, "kinetic_energy": "Nb 60%, Sb 18%"}, {"frequency_cm-1": 158, "symmetry": "Ag", "relative_intensity": null, "raman_active": true, "kinetic_energy": "O 37%, Nb 33%, Ti 17%"}, {"frequency_cm-1": 184, "symmetry": "Ag", "relative_intensity": null, "raman_active": true, "kinetic_energy": "O 35%, Sb 33%, Ti 21%"}, {"frequency_cm-1": 192, "symmetry": "Au", "relative_intensity": 12, "raman_active": false, "kinetic_energy": "O 75%, Nb 20%"}, {"frequency_cm-1": 202, "symmetry": "Au", "relative_intensity": 93, "raman_active": false, "kinetic_energy": "O 61%, Ti 22%, Nb 16%"}, {"frequency_cm-1": 205, "symmetry": "Au", "relative_intensity": 19, "raman_active": false, "kinetic_energy": "O 59%, Ti 23%, Nb 18%"}, {"frequency_cm-1": 206, "symmetry": "Ag", "relative_intensity": null, "raman_active": true, "kinetic_energy": "O 71%"}, {"frequency_cm-1": 225, "symmetry": "Ag", "relative_intensity": null, "raman_active": true, "kinetic_energy": "O 42%, Ti 22%, Sb 20%"}, {"frequency_cm-1": 230, "symmetry": "Ag", "relative_intensity": null, "raman_active": true, "kinetic_energy": "O 38%, Sb 37%"}, {"frequency_cm-1": 234, "symmetry": "Au", "relative_intensity": 39, "raman_active": false, "kinetic_energy": "O 87%"}, {"frequency_cm-1": 250, "symmetry": "Ag", "relative_intensity": null, "raman_active": true, "kinetic_energy": "O 97%"}, {"frequency_cm-1": 257, "symmetry": "Au", "relative_intensity": 100, "raman_active": false, "kinetic_energy": "O 50%, Nb 24%, Sb 17%"}, {"frequency_cm-1": 262, "symmetry": "Ag", "relative_intensity": null, "raman_active": true, "kinetic_energy": "O 71%, Ti 15%"}, {"frequency_cm-1": 275, "symmetry": "Au", "relative_intensity": 20, "raman_active": false, "kinetic_energy": "O 79%"}, {"frequency_cm-1": 280, "symmetry": "Ag", "relative_intensity": null, "raman_active": true, "kinetic_energy": "O 55%, Nb 29%"}, {"frequency_cm-1": 290, "symmetry": "Au", "relative_intensity": 49, "raman_active": false, "kinetic_energy": "O 66%, Ti 25%"}, {"frequency_cm-1": 295, "symmetry": "Ag", "relative_intensity": null, "raman_active": true, "kinetic_energy": "O 84%"}, {"frequency_cm-1": 307, "symmetry": "Ag", "relative_intensity": null, "raman_active": true, "kinetic_energy": "Ti 57%, O 33%"}, {"frequency_cm-1": 326, "symmetry": "Au", "relative_intensity": 3, "raman_active": false, "kinetic_energy": "O 82%"}, {"frequency_cm-1": 338, "symmetry": "Au", "relative_intensity": 20, "raman_active": false, "kinetic_energy": "O 46%, Ti 30%, Nb 20%"}, {"frequency_cm-1": 356, "symmetry": "Au", "relative_intensity": 21, "raman_active": false, "kinetic_energy": "O 59%, Ti 30%"}, {"frequency_cm-1": 362, "symmetry": "Au", "relative_intensity": 6, "raman_active": false, "kinetic_energy": "O 71%, Ti 18%"}, {"frequency_cm-1": 365, "symmetry": "Ag", "relative_intensity": null, "raman_active": true, "kinetic_energy": "O 82%"}, {"frequency_cm-1": 395, "symmetry": "Ag", "relative_intensity": null, "raman_active": true, "kinetic_energy": "O 86%"}, {"frequency_cm-1": 399, "symmetry": "Au", "relative_intensity": 7, "raman_active": false, "kinetic_energy": "O 85%"}, {"frequency_cm-1": 409, "symmetry": "Ag", "relative_intensity": null, "raman_active": true, "kinetic_energy": "O 97%"}, {"frequency_cm-1": 418, "symmetry": "Au", "relative_intensity": 43, "raman_active": false, "kinetic_energy": "O 97%"}, {"frequency_cm-1": 433, "symmetry": "Ag", "relative_intensity": null, "raman_active": true, "kinetic_energy": "O 89%"}, {"frequency_cm-1": 441, "symmetry": "Ag", "relative_intensity": null, "raman_active": true, "kinetic_energy": "O 75%, Ti 16%"}, {"frequency_cm-1": 448, "symmetry": "Au", "relative_intensity": 9, "raman_active": false, "kinetic_energy": "O 90%"}, {"frequency_cm-1": 451, "symmetry": "Ag", "relative_intensity": null, "raman_active": true, "kinetic_energy": "O 92%"}, {"frequency_cm-1": 463, "symmetry": "Au", "relative_intensity": 66, "raman_active": false, "kinetic_energy": "O 86%", "motion": "stretches Nb–O"}, {"frequency_cm-1": 479, "symmetry": "Ag", "relative_intensity": null, "raman_active": true, "kinetic_energy": "O 88%", "motion": "stretches Ti–O"}, {"frequency_cm-1": 500, "symmetry": "Au", "relative_intensity": 50, "raman_active": false, "kinetic_energy": "O 88%"}, {"frequency_cm-1": 515, "symmetry": "Au", "relative_intensity": 37, "raman_active": false, "kinetic_energy": "O 84%", "motion": "stretches Nb–O"}, {"frequency_cm-1": 540, "symmetry": "Ag", "relative_intensity": null, "raman_active": true, "kinetic_energy": "O 96%", "motion": "stretches Nb–O"}, {"frequency_cm-1": 561, "symmetry": "Ag", "relative_intensity": null, "raman_active": true, "kinetic_energy": "O 85%", "motion": "stretches Ti–O and Nb–O"}, {"frequency_cm-1": 601, "symmetry": "Au", "relative_intensity": 26, "raman_active": false, "kinetic_energy": "O 94%"}, {"frequency_cm-1": 607, "symmetry": "Ag", "relative_intensity": null, "raman_active": true, "kinetic_energy": "O 95%"}, {"frequency_cm-1": 670, "symmetry": "Au", "relative_intensity": 87, "raman_active": false, "kinetic_energy": "O 85%", "motion": "stretches Nb–O and Ti–O"}, {"frequency_cm-1": 687, "symmetry": "Ag", "relative_intensity": null, "raman_active": true, "kinetic_energy": "O 86%", "motion": "stretches Nb–O"}, {"frequency_cm-1": 732, "symmetry": "Au", "relative_intensity": 12, "raman_active": false, "kinetic_energy": "O 90%", "motion": "stretches Nb–O and Ti–O"}, {"frequency_cm-1": 744, "symmetry": "Ag", "relative_intensity": null, "raman_active": true, "kinetic_energy": "O 87%", "motion": "stretches Nb–O and Ti–O"}, {"frequency_cm-1": 844, "symmetry": "Au", "relative_intensity": 19, "raman_active": false, "kinetic_energy": "O 96%", "motion": "stretches Nb–O and Ti–O"}, {"frequency_cm-1": 882, "symmetry": "Ag", "relative_intensity": null, "raman_active": true, "kinetic_energy": "O 96%", "motion": "stretches Nb–O and Ti–O"}]}, "structure": {"cell": {"a": 4.847, "b": 5.523, "c": 8.641, "alpha": 91.48, "beta": 106.28, "gamma": 90.81}, "sites": [["Ti", "2i", 0.0691, 0.3227, 0.152], ["Nb", "2i", 0.4107, 0.1816, 0.848], ["Sb", "2i", 0.3011, 0.7439, 0.5014], ["O", "2i", 0.0952, 0.9237, 0.7768], ["O", "2i", 0.1754, 0.4317, 0.7751], ["O", "2i", 0.2211, 0.6531, 0.0603], ["O", "2i", 0.3397, 0.1536, 0.0622], ["O", "2i", 0.3501, 0.4164, 0.3616], ["O", "2i", 0.4852, 0.0853, 0.6358]], "relaxed_in": "r²SCAN", "starting_structure": "a calculated one from the Materials Project"}, "ground_state": {"method": "r²SCAN", "program": "dft", "energy_above_hull_meV_per_atom": 7, "magnetic_order": "none"}, "notes_on_the_results": {"notes": ["The second strongest line, at 202 cm⁻¹, is 93% as strong as the strongest, so a small error could make them change places.", "The Born charges, as means over directions and each element's atoms, are 6.17 for Ti, 7.10 for Nb, 4.20 for Sb and −2.91 for O. A line's dipole needn't follow from the mean Born charges, since their principal values run from 3.37 to 5.03 for Sb and from −5.73 to −0.97 for O."]}, "run_times": {"this_property": ["r²SCAN DFPT Γ-point phonons, permittivity and Born charges with their ground state (18 atoms, 72 k-points, further k-points of its own for the field's response): 6 s on one H100 GPU."]}}